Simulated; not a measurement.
{"formula": "Mg2SeS", "space_group": "P3m1", "property": "lattice thermal conductivity", "of": {"temperature_K": 600}, "method": {"name": "the phonons' Boltzmann equation with three-phonon, four-phonon and isotope scattering, and wave-like tunnelling between branches, on forces from r²SCAN", "program": "The DFT code, phono3py 4.13 and FourPhonon 1.3, with our own scripts for the force constants", "known_error": "In our tests near 300 K, some in PBEsol, crystals that were too anharmonic for this method or had imaginary modes came out at 0.3 to 4 times the measured value."}, "notes": ["Se and S are ordered here on sites with like surroundings, over which a real sample may mix them at random. The conductivity is the ordered model's. Scattering by disorder is left out, so the disordered alloy's may be several times lower, above all where it mixes unlike masses.", "An element's sites are numbered in the order in which the structure lists them.", "Wavevectors q are in the reciprocal axes of the conventional cell.", "The remaining notes are on the crystal's structure and ground state.", "The gap in r²SCAN is typically 20 to 30% too narrow, by our tests."], "caution": "Some of these results are doubtful; see the notes after them.", "values": {"conductivity_W_per_m_K": null}, "structure": {"cell": {"a": 4.123, "c": 6.64}, "sites": [["Mg", "1a", 0, 0, 0], ["Mg", "1b", "1/3", "2/3", 0.4769], ["Se", "1a", 0, 0, 0.6111], ["S", "1b", "1/3", "2/3", 0.1073]], "relaxed_in": "r²SCAN", "starting_structure": "a calculated one from the Open Quantum Materials Database"}, "ground_state": {"method": "r²SCAN", "program": "dft", "energy_above_hull_meV_per_atom": 21, "magnetic_order": "none"}, "notes_on_the_results": {"notes": ["The conductivity isn't settled, since in displacements as large as thermal motion's at 600 K the cubic forces are 30.3% of the harmonic ones, and we trust force constants of the lattice at rest only up to 30%. Its phonons' widths are on average 2.1% of their frequencies. The fitted force constants give no imaginary phonon.", "The solution itself came to 8.50 W/(m K), as a mean over directions. That and the figures below may be far off, and count as no values. In our tests, crystals that were too anharmonic mostly came out at 0.4 to 0.9 times their measured conductivities, but CuI at 4 times. The force constants were fitted to the forces in 150 randomly displaced supercells, with Born charges found by perturbation theory with r²SCAN.", "By direction, the solution came to 9.35 W/(m K) in the plane of a and b, and 6.79 along c.", "The heat capacity is 1.65 MJ/(m³ K). In displacements as large as classical thermal motion's, the cubic forces are 30% of the harmonic ones. The strongest bonds set that figure, which says little of a loosely held atom. Over all the modes, most of which carry little heat, the phonons' widths are on average 2.1% of their frequencies. Four-phonon collisions make 22% of the scattering of those that carry the heat.", "Half of the heat is carried by phonons below 63 cm⁻¹, and nine tenths below 139, in a spectrum that reaches 395 and whose widest gap runs from 242 to 267. Half is carried by free paths of over 32 nm, in modes that hold 3.1% of the heat capacity. Half is carried by phonons that are faster than 2.5 km/s, and half by those that live longer than 13 ps. These medians follow whichever modes still carry the heat, so more scattering can raise them.", "By frequency, in steps of 20 cm⁻¹ from zero, the shares of the heat are 10, 19, 18, 16, 12, 9, 6, 4 and 2%, with 4% above 180. By branch, counted from the lowest at each wavevector, the first 6 carry 25, 29, 22, 10, 9 and 2%, and the other 6 together 2%.", "These are the 8 modes with the largest shares of the heat on this mesh of 3,971 wavevectors, each with its number of equivalent wavevectors, its frequency, speed and lifetime, and their joint share: branch 3 at q = (1/19, 0, 0), ×6, 27 cm⁻¹, 5.4 km/s, 91 ps, 3.8%; branch 2 at q = (1/19, 0, 0), ×6, 13 cm⁻¹, 2.5 km/s, 220 ps, 2.0%; branch 1 at q = (1/19, 0, 0), ×6, 13 cm⁻¹, 2.6 km/s, 190 ps, 1.9%; branch 2 at q = (1/19, 0, 1/11), ×6, 19 cm⁻¹, 3.2 km/s, 120 ps, 1.6%; branch 3 at q = (0, 1/19, 1/11), ×6, 36 cm⁻¹, 5.2 km/s, 45 ps, 1.5%; branch 3 at q = (1/19, 0, 1/11), ×6, 35 cm⁻¹, 5.1 km/s, 42 ps, 1.4%; branch 3 at q = (0, 0, 1/11), ×2, 26 cm⁻¹, 5.7 km/s, 79 ps, 1.3%; branch 2 at q = (0, 1/19, 1/11), ×6, 18 cm⁻¹, 3.3 km/s, 92 ps, 1.2%. The modes nearest Γ also stand for the longer waves that the mesh misses, so their shares, and those of the lowest frequencies, depend on the mesh. The four-phonon rates are sampled at random, so the lifetime and share of a mode that is scattered mostly that way can be far off.", "It would be 32% higher without four-phonon scattering, 3% higher with one isotope of each element, and 4% lower by relaxation times, which treat every collision as resisting the flow. Tunnelling between modes gives 1% of it, or 0.11 W/(m K), which is left out of the shares of the heat above. Our own correction for the longest sound waves, which phono3py's mesh samples poorly, gives 8% of the conductivity. In grains of 100 nm, whose walls scatter every phonon, it is 5.64 W/(m K), or 66% as much. Of the heat in those grains, tunnelling aside, half is carried below 80 cm⁻¹ and nine tenths below 154, and the lowest three branches carry 68%. With the bulk crystal's tunnelling, the conductivity within such a grain is 6.43 W/(m K) along a, 6.43 along b and 4.08 along c.", "By the fitted force constants, the lowest optical mode at Γ is 76 cm⁻¹, moving the atoms mostly perpendicular to c, with 37% of its kinetic energy on Mg (29% on Mg1), 35% on S and 28% on Se; and the lowest mode of the waves that double the cell, at A, is 47 cm⁻¹, moving the atoms mostly perpendicular to c, with 74% of its kinetic energy on Se and 24% on Mg (22% on Mg2).", "A separate calculation of its harmonic spectrum, by frozen waves, found no imaginary mode at its own wavevectors."]}, "run_times": {"this_property": ["Drawing of randomly displaced supercells: 2 s on 4 vCPUs (AMD EPYC).", "r²SCAN single point, 24 runs: from 10 s (32 atoms, 12 k-points) to 48 s (32 atoms, 36 k-points) on 16 vCPUs, summing to 6.5 min.", "r²SCAN single point, 130 runs: from 9 s (16 atoms, 16 k-points) to 38 s (28 atoms, 12 k-points) on 4 vCPUs (AMD EPYC), summing to 41 min.", "r²SCAN DFPT permittivity and Born charges with their ground state (4 atoms, 144 k-points, further k-points of its own for the field's response): 18 s on 4 vCPUs (AMD EPYC).", "phono3py and FourPhonon, phonon Boltzmann transport with three-phonon scattering and randomly sampled four-phonon processes, after a fit of force constants to given forces (4 atoms, 3,971 three-phonon q-points): 3.7 min on 16 vCPUs (AMD EPYC).", "Together these used 5.5 vCPU-hours."]}}